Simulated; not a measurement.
{"property": "adsorption energy", "adsorbate": "Cl", "adsorbate_name": "chlorine atom", "adsorbate_formula": "Cl", "surface": "bare tetragonal SrTiO₃(001), SrO-ended", "series": ["Adsorption of single atoms on bare tetragonal SrTiO₃(001), SrO-ended, changing the element", "Adsorption of Cl on bare TiO₂ and SrTiO₃, changing the form and face"], "definition": "The energy of the slab with one adsorbate, less those of the relaxed clean slab and the free adsorbate, so that a negative one means binding. It has no zero-point, thermal or spin–orbit term.", "method": "Plane-wave PAW DFT, with a dipole correction and Gaussian smearing of 0.01 eV, extrapolated to none. r²SCAN+rVV10 relaxed the slabs at a cutoff of 570 eV with a shifted 2×2 mesh. rev-vdW-DF2, RPBE-D3, HSE06-D3 and ωB97M-V are self-consistent single points on those structures, at 510 eV (570 for ωB97M-V). D3 is the dftd3 library's, with zero damping for RPBE and Becke–Johnson damping for HSE06. The free adsorbate is in a box, at Γ. The DFT code's cutoffs are the middle of a smooth edge, and its single points have its search for lower electronic states. Its runs with the adsorbate are spin-polarised, with the total moment held.", "slab": "The slab was cut from the bulk crystal, with 5 planes, of which the lowest 2 are held. Its back is bare and relaxed. Its cell has 24 Sr, 56 O and 16 Ti, and one adsorbate on one side, which is 0.83 per nm².", "search": "The learned potential PET-MAD with D3 proposed poses from 64 starts and 8 further moves. DFT took a few steps in 2 trials, and went on to relax 2. The search didn't look for reactions with the surface or for sites beneath it, which may lie lower. Starts were put in contact, so a barrier may lie between the gas and a structure here.", "known_errors": "Against 25 measured energies of small molecules on bare MgO, TiO₂ and ZnO, r²SCAN+rVV10 passed our check. It missed them by 0.12 eV on average (20% of their mean), always binding too strongly, and changes between like cases by 0.08 eV (23%). The other methods' errors in the energies were 9% in rev-vdW-DF2, 17% in RPBE-D3, 24% in HSE06-D3 and 19% in ωB97M-V. None of those adsorbates had Cl, so this case counts as unchecked. In 76 adsorptions of molecules on silicon and, less often, its oxide and nitride, mostly weak ones, the mean differences from our values corrected to CCSD(T) were 8% (0.05 eV) for r²SCAN+rVV10, 10% for rev-vdW-DF2, 12% for ωB97M-V, 15% for RPBE-D3 and 17% for HSE06-D3. In 70 random cases, two searches that were at least as thorough as this one differed by over 0.05 eV in five (by up to 1.2 eV, or about 50%), and in a sixth only one of them found a minimum with the molecule whole. So a lower structure is missed in a few per cent or more. In 25 cases, 1.3 to 2 times the area moved the energy by 0.02 eV on average (1%), and 0.19 at most. In 27 cases on nine crystalline faces, a slab half as thick again moved it by 0.01 eV on average (1%) and 0.08 at most, but on rutile TiO₂(110) the thickness moved it by up to 0.3 eV (12%).", "notes": ["This slab is the plain cut of the crystal's low-temperature form, and leaves out any reconstruction of the real face."], "adsorption_energy_eV": {"r²SCAN+rVV10": -2.4, "rev-vdW-DF2": -2.3, "RPBE-D3": -2.32, "HSE06-D3": -2.32, "ωB97M-V": -2.07}, "the_same_from_half_of_Cl2_eV": {"r²SCAN+rVV10": -1.09, "rev-vdW-DF2": -0.89, "RPBE-D3": -1.03, "HSE06-D3": -1.0, "ωB97M-V": -0.82}, "in_r²SCAN+rVV10": {"geometry": {"about": "A bond here is a distance within 0.4 Å of the sum of two covalent radii, or 0.3 Å with H.", "binding": "It is bonded to 2 Sr of the surface.", "bonds_to_the_surface": {"adsorbate Cl to surface Sr (which had bonds to 8 O)": {"ang": [2.95, 2.96], "bond_index_ICOBI": [0.14, 0.14]}}, "height_of_its_lowest_Cl_over_the_outermost_O_and_Sr_ang": 2.1, "largest_move_in_the_slab_but_for_H_ang": {"O": 0.45}, "shortest_distance_to_its_periodic_images_ang": 11.0}, "parts_of_the_energy_eV": {"straining_the_slab": 0.88, "joining_the_two_in_those_shapes": -3.28}, "rVV10's_term_within_the_whole_eV": -0.09, "bader_charges_e": {"net_on_the_adsorbate's_atoms": -0.73, "at_its_closest_bonds_before_and_after": {"surface Sr (which had bonds to 8 O)": [1.61, 1.62]}}, "shift_of_the_vacuum_level_on_adsorption_eV": 0.99, "moments_muB": {"free_adsorbate": 1.0, "clean_slab": 0.0, "slab_with_the_adsorbate": 1.0, "of_which_on_the_adsorbate_by_hirshfeld": 0.17, "largest_on_an_atom_of_the_slab": {"O": 0.65}}, "vibrations": {"about": "Harmonic and unscaled. The slab is fixed but for atoms bonded to the adsorbate (unless 6.5 or more times as heavy as their partner), so some modes are partly the slab's. The zero-point change is with all of it fixed. The adsorbed list has only modes with over 12% of their kinetic energy on the adsorbate. Modes against the surface are rough, and those under 100 cm⁻¹ aren't listed.", "adsorbed_per_cm": [190], "change_of_zero_point_energy_on_adsorption_eV": 0.02}, "structure": {"about": "In Å, from the slab's nearest atom, with z along the outward normal.", "cell_ang": [[11.005, 0.0, 0.0], [0.0, 11.005, 0.0], [0.0, 0.0, 25.0]], "adsorbate": ["Cl -1.22 -1.28 2.01"], "nearest_atoms_of_the_slab": ["O 0.00 0.00 0.00", "Sr -0.28 -3.15 -0.08", "Sr -3.08 -0.33 -0.09", "O -3.21 -3.23 -0.05", "O -1.58 -1.76 -1.75", "Ti -0.32 -0.34 -2.04", "Sr 2.50 -0.33 -0.17", "Sr -0.29 2.49 -0.16", "O -1.77 0.94 -1.94", "O 2.46 -3.11 -0.02"]}}, "orbital_levels_from_the_vacuum_eV": {"about": "A thin slab's edges differ from a thick crystal's, and may be those of either face. An empty level within 1.2 eV of the vacuum is left out.", "r²SCAN+rVV10": {"clean_slab_over_the_whole_zone": {"highest_filled": -4.12, "lowest_empty": -1.72}, "free_adsorbate": {"highest_filled": -8.41, "lowest_empty": -7.13}, "clean_slab_on_the_mesh": {"highest_filled": -4.13, "lowest_empty": -1.39}, "with_the_adsorbate_on_the_mesh": {"highest_filled": -5.1, "lowest_empty": -3.77, "shares_of_those_on_the_adsorbate": [0.0, 0.17]}}, "HSE06": {"clean_slab_over_the_whole_zone": {"highest_filled": -4.76, "lowest_empty": -1.23}, "free_adsorbate": {"highest_filled": -9.18, "lowest_empty": -6.64}, "with_the_adsorbate_on_the_mesh": {"highest_filled": -5.78, "lowest_empty": -3.28, "shares_of_those_on_the_adsorbate": [0.0, 0.15]}}}, "runs_below": "They are those on the slab with its adsorbate, and any that ran out of memory. The references' had like inputs, and are left out with their warnings. The first steps were stopped after six on purpose, which the DFT code can call a failure.", "run_times": ["search for poses with the learned potential PET-MAD-S 1.6.0 and D3 (97 atoms): 489 s on 16 vCPUs (AMD EPYC).", "r²SCAN+rVV10 first steps from several poses in the DFT code (97 atoms): 923 s on 8 vCPUs (AMD EPYC).", "r²SCAN+rVV10 relaxation, 2 runs (97 atoms): 557 to 1,528 s each on 8 vCPUs (AMD EPYC, Intel Xeon).", "run in the DFT code that needed more memory: 823 s on 8 vCPUs (AMD EPYC).", "r²SCAN+rVV10 forces at displaced structures, for vibrations, in the DFT code (97 atoms): 1,167 s on 16 vCPUs (AMD EPYC).", "r²SCAN+rVV10 single point (97 atoms): 418 s on 16 vCPUs (AMD EPYC).", "rev-vdW-DF2 and RPBE single points (97 atoms): 255 s on 16 vCPUs (Intel Xeon).", "HSE06 single point (97 atoms): 55 s on one H200.", "ωB97M-V single point (97 atoms): 132 s on one H200."]}